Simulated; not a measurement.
{"formula": "Ba4MnGa2S6F4", "space_group": "Cmce", "property": "Raman spectrum", "method": {"name": "harmonic modes at Γ, from force constants by displacements in r²SCAN", "program": "The DFT code, with our own scripts for the modes and their symmetries", "known_error": "In our tests on 11 magnets with a gap, ten of them with a U, half of 62 measured Raman lines were met within 1.2%, and nine in ten within 3.8%."}, "notes": ["Only a few kinds of bond are examined in naming a mode's motion, so it may also stretch others.", "At third order the DFT code takes a magnet only in a GGA without a U, whose gap is usually far too narrow, and the response may then be several times too large.", "The magnetic order has less symmetry than the atoms, and the modes are averaged over its domains, so any splitting that it causes is left out.", "Scattering by magnons is left out.", "The remaining notes are on the crystal's structure and ground state.", "r²SCAN can choose the wrong magnetic order, or give one to a crystal that really has none."], "caution": "The crystal's structure or ground state is in some doubt; see the notes after the results.", "values": {"lines_allowed_by_symmetry": 48, "strongest_line_cm-1": null, "strongest_line_percent_of_area": null, "strongest_line_efficiency_1e-9_per_cm_per_sr": null, "total_efficiency_1e-9_per_cm_per_sr": null, "lines": [{"frequency_cm-1": 53, "symmetry": "B1g", "kinetic_energy_and_motion": "Ba 51%, S 34%"}, {"frequency_cm-1": 59, "symmetry": "Ag", "kinetic_energy_and_motion": "Ba 64%, Ga 15%"}, {"frequency_cm-1": 65, "symmetry": "B1g", "kinetic_energy_and_motion": "Ba 74%, S 23%"}, {"frequency_cm-1": 74, "symmetry": "B2g", "kinetic_energy_and_motion": "Ba 67%, S 22%"}, {"frequency_cm-1": 80, "symmetry": "B2g", "kinetic_energy_and_motion": "Ba 53%, S 26%, Ga 19%"}, {"frequency_cm-1": 84, "symmetry": "B1g", "kinetic_energy_and_motion": "Ba 93%"}, {"frequency_cm-1": 84, "symmetry": "B3g", "kinetic_energy_and_motion": "Ba 78%"}, {"frequency_cm-1": 84, "symmetry": "Ag", "kinetic_energy_and_motion": "Ga 46%, Ba 27%, S 25%"}, {"frequency_cm-1": 85, "symmetry": "B2g", "kinetic_energy_and_motion": "Ba 64%, S 27%"}, {"frequency_cm-1": 87, "symmetry": "B3g", "kinetic_energy_and_motion": "Ba 95%"}, {"frequency_cm-1": 89, "symmetry": "B1g", "kinetic_energy_and_motion": "Ga 35%, Ba 34%, S 31%"}, {"frequency_cm-1": 109, "symmetry": "B3g", "kinetic_energy_and_motion": "Ga 50%, S 27%, Ba 22%"}, {"frequency_cm-1": 109, "symmetry": "B2g", "kinetic_energy_and_motion": "Ba 96%"}, {"frequency_cm-1": 122, "symmetry": "Ag", "kinetic_energy_and_motion": "Ba 38%, Ga 33%, S 28%"}, {"frequency_cm-1": 122, "symmetry": "B3g", "kinetic_energy_and_motion": "Ba 87%"}, {"frequency_cm-1": 131, "symmetry": "Ag", "kinetic_energy_and_motion": "Ba 63%, S 19%, Ga 18%"}, {"frequency_cm-1": 133, "symmetry": "B1g", "kinetic_energy_and_motion": "S 55%, Ba 31%"}, {"frequency_cm-1": 138, "symmetry": "Ag", "kinetic_energy_and_motion": "Ba 96%"}, {"frequency_cm-1": 144, "symmetry": "B3g", "kinetic_energy_and_motion": "S 59%, Ga 36%"}, {"frequency_cm-1": 153, "symmetry": "B2g", "kinetic_energy_and_motion": "S 69%, Ga 25%"}, {"frequency_cm-1": 163, "symmetry": "B1g", "kinetic_energy_and_motion": "S 93%"}, {"frequency_cm-1": 164, "symmetry": "B2g", "kinetic_energy_and_motion": "S 87%"}, {"frequency_cm-1": 177, "symmetry": "Ag", "kinetic_energy_and_motion": "S 68%, Ga 31%"}, {"frequency_cm-1": 187, "symmetry": "B1g", "kinetic_energy_and_motion": "F 100%"}, {"frequency_cm-1": 188, "symmetry": "B3g", "kinetic_energy_and_motion": "S 94%"}, {"frequency_cm-1": 193, "symmetry": "B2g", "kinetic_energy_and_motion": "S 94%"}, {"frequency_cm-1": 194, "symmetry": "Ag", "kinetic_energy_and_motion": "S 58%, F 26%"}, {"frequency_cm-1": 198, "symmetry": "B3g", "kinetic_energy_and_motion": "F 35%, S 33%, Ga 30%"}, {"frequency_cm-1": 199, "symmetry": "Ag", "kinetic_energy_and_motion": "F 80%"}, {"frequency_cm-1": 203, "symmetry": "B3g", "kinetic_energy_and_motion": "F 72%, S 15%"}, {"frequency_cm-1": 206, "symmetry": "B2g", "kinetic_energy_and_motion": "F 98%"}, {"frequency_cm-1": 207, "symmetry": "B1g", "kinetic_energy_and_motion": "S 64%, F 19%"}, {"frequency_cm-1": 210, "symmetry": "B3g", "kinetic_energy_and_motion": "F 84%"}, {"frequency_cm-1": 211, "symmetry": "Ag", "kinetic_energy_and_motion": "F 84%"}, {"frequency_cm-1": 227, "symmetry": "B1g", "kinetic_energy_and_motion": "F 85%"}, {"frequency_cm-1": 235, "symmetry": "B1g", "kinetic_energy_and_motion": "F 91%"}, {"frequency_cm-1": 248, "symmetry": "B2g", "kinetic_energy_and_motion": "F 98%"}, {"frequency_cm-1": 256, "symmetry": "B3g", "kinetic_energy_and_motion": "F 84%"}, {"frequency_cm-1": 270, "symmetry": "B1g", "kinetic_energy_and_motion": "F 89%"}, {"frequency_cm-1": 279, "symmetry": "B2g", "kinetic_energy_and_motion": "F 95%"}, {"frequency_cm-1": 305, "symmetry": "Ag", "kinetic_energy_and_motion": "S 90%; stretches Ga–S"}, {"frequency_cm-1": 332, "symmetry": "B3g", "kinetic_energy_and_motion": "S 92%; stretches Ga–S"}, {"frequency_cm-1": 338, "symmetry": "Ag", "kinetic_energy_and_motion": "S 84%, Ga 16%; stretches Ga–S"}, {"frequency_cm-1": 359, "symmetry": "B3g", "kinetic_energy_and_motion": "S 75%, Ga 22%; stretches Ga–S"}, {"frequency_cm-1": 369, "symmetry": "B2g", "kinetic_energy_and_motion": "S 68%, Ga 30%; stretches Ga–S"}, {"frequency_cm-1": 370, "symmetry": "B3g", "kinetic_energy_and_motion": "S 78%, Ga 16%; stretches Ga–S"}, {"frequency_cm-1": 370, "symmetry": "B1g", "kinetic_energy_and_motion": "S 68%, Ga 30%; stretches Ga–S"}, {"frequency_cm-1": 376, "symmetry": "Ag", "kinetic_energy_and_motion": "S 86%; stretches Ga–S"}], "optical_modes_by_where_symmetry_allows_them": {"Raman": "12Ag + 12B1g + 11B2g + 13B3g", "infrared": "15B1u + 14B2u + 11B3u", "neither Raman nor infrared": "11Au"}}, "structure": {"cell": {"a": 18.794, "b": 6.157, "c": 12.826}, "sites": [["Ba", "16g", 0.1724, 0.2341, 0.3744], ["Mn", "4a", 0, 0, 0], ["Ga", "8f", 0, 0.1438, 0.6737], ["S", "8f", 0, 0.2305, 0.3431], ["S", "16g", 0.1, 0.2235, 0.1029], ["F", "8d", 0.2475, 0, 0], ["F", "8e", 0.25, 0.4827, 0.25]], "relaxed_in": "r²SCAN", "starting_structure": "a measured one from the Crystallography Open Database"}, "ground_state": {"method": "r²SCAN", "program": "dft", "energy_above_hull_meV_per_atom": 0, "magnetic_order": "antiferromagnetic"}, "notes_on_the_results": {"notes": ["The run for the Raman lines' strengths gave no result.", "A separate calculation of its harmonic spectrum, by frozen waves, found no imaginary mode at its own wavevectors.", "The remaining notes are on the crystal's structure and ground state.", "Without a U, the gap in r²SCAN of a compound with moments on an open d shell can be several times too narrow."]}, "run_times": {"this_property": ["r²SCAN finite-difference Γ-point phonons with their ground state (68 atoms, 12 k-points, spin-polarised): 90 min on 16 vCPUs (AMD EPYC).", "PBEsol single point (68 atoms, 6 k-points, spin-polarised): 23 s on 16 vCPUs (AMD EPYC).", "PBEsol DFPT Raman tensors and χ⁽²⁾ with their ground state, stopped by an error (68 atoms, 12 k-points, spin-polarised): 32 min on 32 vCPUs (AMD EPYC).", "Together these used 41 vCPU-hours."]}}